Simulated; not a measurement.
{"formula": "Pt5Ge2", "space_group": "C2/c", "property": "orbital make-up of the electronic states", "method": {"name": "r²SCAN, with Löwdin's projections of the states", "program": "our DFT code", "known_error": "In our tests on 61 crystals, our DFT code and VASP agreed within 0.05 eV on a centre and 1 point on a share nine times in ten, but another choice of orbitals often changes a share by 10 to 60% of itself, and typically moves a centre by 0.1 eV, or by 0.3 for an early metal's d and 0.7 for a metal's p."}, "notes": ["Our DFT code projects the states on free atoms' orbitals, made orthogonal by Löwdin's method, and our own script averages over energy, so counts and shares are approximate.", "A shell's centre is the mean energy of the middle 80% of its filled states, over all its element's atoms, and its marks are the means around their 10% and 90% points. Its count includes its share of the bonds, so a formally empty shell has one too.", "Energies are from the Fermi level, and states are counted down to −12 eV, or −17 for Ge 4s and Ge 4p. A shell may have gaps between its marks, so its centre is a mean and needn't be a level. Weight in a distant band can pull a mark far out, and the centre too.", "Densities of states are of both spins, and are converged to about 5%, except beside narrow peaks and in dips. Those at the Fermi level are averaged over about 0.1 eV, so beside a steep edge they take in its tail.", "The rest of the states lies in shells that aren't named, such as most elements' outer s, or in no orbital, as between the atoms. Most metals' empty p shells aren't projected on, so their neighbours' counts and shares take in part of that weight.", "These states are calculated without spin–orbit coupling, which would split Pt 5d."], "values": {"filled_shells": {"Pt 5d": {"electrons_per_atom": 9.0, "centre_eV": -3.39, "lower_mark_eV": -5.8, "upper_mark_eV": -1.2}, "Ge 4s": {"electrons_per_atom": 1.4, "centre_eV": -9.43, "lower_mark_eV": -11.2, "upper_mark_eV": -2.9}, "Ge 4p": {"electrons_per_atom": 2.6, "centre_eV": -4.56, "lower_mark_eV": -7.2, "upper_mark_eV": -1.1}}, "states_at_the_fermi_level_per_eV_per_atom": 0.47, "mean_states_per_eV_per_atom_in_ranges_from_the_fermi_level": {"−1.5 to 0 eV": 0.77, "−0.3 to 0 eV": 0.6, "0 to 0.3 eV": 0.35, "0 to 1.5 eV": 0.33}, "shares_at_the_fermi_level_percent": {"Pt 5d": 69, "Ge 4p": 17, "Ge 4s": 3, "the rest": 11}, "states_at_the_fermi_level_per_eV_per_atom_of_its_element": {"Pt 5d": 0.45, "Ge 4s": 0.047, "Ge 4p": 0.28}}, "structure": {"cell": {"a": 10.867, "b": 5.615, "c": 7.484, "beta": 96.33}, "sites": [["Pt", "4e", 0, 0.0927, 0.25], ["Pt", "8f", 0.1216, 0.2545, 0.9572], ["Pt", "8f", 0.1337, 0.2319, 0.5784], ["Ge", "8f", 0.1657, 0.401, 0.2681]], "relaxed_in": "r²SCAN", "starting_structure": "a calculated one from the Open Quantum Materials Database"}, "ground_state": {"method": "r²SCAN", "program": "our DFT code", "energy_above_hull_meV_per_atom": 3, "magnetic_order": "none"}, "notes_on_the_results": {"notes": ["Within 1.5 eV of the Fermi level the density of states, per eV and atom and averaged over about 0.1 eV, is highest (1.31) at −1.30 eV. Within 1.5 eV of the Fermi level it is lowest (0.29) at +0.85 eV."]}, "run_times": {"this_property": ["Our DFT code, r²SCAN single point with density of states (14 atoms, 245 k-points, 1,521-point k-mesh for the density of states): 88 s on 16 vCPUs (AMD EPYC)."]}}